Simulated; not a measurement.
{"formula": "Cs5KF6", "space_group": "C2/m", "property": "refractive index and optical absorption", "method": {"name": "r²SCAN by independent particles, moved to HSE06's gap, without excitons, local fields, phonons or spin–orbit coupling", "program": "dft", "known_error": "In our tests on 54 crystals with direct gaps over 1.2 eV, it missed the refractive index measured below the gap by 3% on average, while Abbe numbers were about a quarter too high, and absorption near the edge was often only half the measured."}, "notes": ["The onsets rest on HSE06's gap, which is too narrow in such halides, and leave out excitons, which lower a real edge and so take back part of that error. In our tests on five, that gap lay from 1.5 eV under the measured edge of absorption to 0.3 above it.", "The remaining notes are on the crystal's structure and ground state.", "The gap of a halide in r²SCAN is typically 25 to 35% too narrow, by our tests."], "values": {"refractive_index_at_long_wavelengths": 1.51, "electronic_permittivity": 2.28, "refractive_index_at_589_nm": 1.52, "birefringence_at_long_wavelengths": 0.001, "birefringence_at_589_nm": 0.001, "abbe_number": 77, "onset_of_direct_absorption_at_1_per_μm_eV": 7.64, "onset_above_band_gap_eV": 0.32, "onset_of_direct_absorption_at_10_per_μm_eV": 8.42, "direct_absorption_at_589_nm_per_μm": 0, "efficiency_of_an_ideal_solar_cell_0.5_μm_thick_by_direct_absorption_percent": 0.0}, "structure": {"cell": {"a": 7.238, "b": 12.529, "c": 7.219, "beta": 109.55}, "sites": [["Cs", "2a", 0, 0, 0], ["Cs", "4g", 0, 0.3326, 0], ["Cs", "4h", 0, 0.1665, 0.5], ["K", "2d", 0, 0.5, 0.5], ["F", "4i", 0.269, 0, 0.7399], ["F", "8j", 0.2346, 0.3446, 0.7378]], "relaxed_in": "r²SCAN", "starting_structure": "a calculated one from the Alexandria database"}, "ground_state": {"method": "r²SCAN", "program": "dft", "energy_above_hull_meV_per_atom": 14, "magnetic_order": "none"}, "notes_on_the_results": {"notes": ["Every transition is moved up by 1.14 eV, which makes the least direct gap 7.35 eV, as in HSE06. The band gap in HSE06 is 7.32 eV, and without phonons nothing is absorbed between the two.", "The transition across r²SCAN's least direct gap, at Γ, is forbidden or nearly so: its Kane energy 2|p|²/m is under 0.01 eV. The first transition at that point whose mean Kane energy is 1 eV or more lies 0.22 eV higher.", "The polarisations' onsets lie close together: their spread, from where one reaches 1 per μm to where all do, is 0.04 eV.", "Up to 14 eV, the mean ε₂, smoothed by 0.1 eV, has a peak of 1.7 at 10.9 eV."]}, "run_times": {"this_property": ["HSE06 single point with band energies (12 atoms, 3×3×3 k-mesh, bands at 8 k-points): 17 s on 16 vCPUs (Intel Xeon).", "r²SCAN single point with independent-particle optics (12 atoms, 4×4×4 k-mesh, 109 bands, k·p interpolation between the k-points): 56 s on 4 vCPUs (Intel Xeon).", "r²SCAN single point with independent-particle optics (12 atoms, 4×4×4 k-mesh, 1 k-point for the optics, 36 empty bands): 20 s on 4 vCPUs (Intel Xeon).", "Together these used 9.6 vCPU-minutes."]}}